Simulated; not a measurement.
{"property": "formation energy and charge levels of a defect in a 2D semiconductor or insulator", "host": "monolayer WS₂ (2H)", "formula": "WS2", "defect": "Os on a site of S", "symbol": "Os_S", "series": ["Atoms on a site of S, in monolayer WS₂, with what is put in changing", "Monolayers with Os on the site of an anion, with the host changing"], "method": "Plane-wave PAW DFT in our DFT code, on a free-standing monolayer that repeats only in its plane, with no symmetry and no vibrations. r²SCAN+rVV10 made 80 rough relaxations in a cell of 48 sites at one k-point, from different sites, remade bonds, random moves and net spins, and from the lowest neutral shapes among 120 relaxations in a learned potential. The search had no starts from the learned potential PET-MAD. In 3,051 other cases its starts gave a neutral form over 0.1 eV (4% of a typical gap) below the other first starts' in 1.0%, and such a form of another defect in 2.4%. That test covered only neutral states. r²SCAN+rVV10 relaxed the lowest few at each charge in the main cell of 108 sites at Γ, and HSE06, which has no dispersion here, relaxed the lowest few of those, and each charge's shape at the next. r²SCAN+rVV10 also tried HSE06's lowest. rev-vdW-DF2 relaxed only r²SCAN+rVV10's lowest, or failing that HSE06's. Each of these three functionals has its own lattice, which is held. Forces were brought under 0.025 eV/Å. The charges from −2 to +2 were tried. The screened hybrid is a single point on HSE06's structure. It is r²SCAN with a share of exact exchange that follows the sheet's calculated screening, from 7% at short range to 100% at long range. Spin–orbit coupling is only in the values that name it, which are single points with any moment along the normal. Each listed charge's lowest state in the main cell was tested by our DFT code's search for lower electronic states. A charged cell is corrected to a lone defect by our own form of the dielectric-slab correction (after Komsa and others, Phys. Rev. X 4, 031044), with r²SCAN+rVV10's static polarisabilities and the far atoms' potentials. VASP 6.6.1 repeated r²SCAN+rVV10's structures as single points.", "lab_check_and_known_error": "This kind missed its lab check for levels, sites and ionisation energies, and passed it for the type of doping. The levels were measured by tunnelling in Mo and W dichalcogenides on substrates, while these sheets are free, and are themselves uncertain by 0.1 to 0.35 eV. With spin–orbit shifts added, HSE06's one-electron levels missed 21 measured depths by 0.30 eV on average (14% of the gap, against a mark of 10%), mostly by being shallower, and ordered 87% of clearly different pairs rightly. Its charge transition levels missed 12 by 0.29 eV (15%), the screened hybrid's by 0.27 (14%), and both ordered only 55% rightly. HSE06 had the measured type of doping in 24 of 26 cases, and the site, shape or spin in 10 of 14, some of them measured on thicker crystals, and two hosts' ionisation energies missed by 3% on average. Before doubtful measurements were set aside those were 25 of 29, 10 of 15 and, for three hosts, 6%. No formation energy was checked against a measurement. In r²SCAN+rVV10, and mostly in Mo and W dichalcogenides, a cell about twice as large moved formation energies and levels by 0.02 eV on average (under 1% of the mean energy or gap), though a shallow carrier's can move by 0.2. In that functional VASP repeated 49 formation energies to 0.02 eV on average (0.7% of their mean size), and 99 levels to under 0.01 eV (0.3% of the gap). In 59 cases from across this kind, a search with three times the starts found an HSE06 state that was over 0.1 eV lower (4% of a typical gap) at 10 of 195 charges, by up to 0.85 eV, though at none in a Mo or W dichalcogenide.", "definitions": "A defect counts as named while its guests stay near their sites and no other atom leaves its own by most of a bond. Other defects of the same atoms, such as swaps, weren't searched in full. Charge transition levels are thermodynamic, between the lowest shapes and spins found at each charge, and include the weakly screened energy of charging a sheet in vacuum. Of the band gaps, only the screened hybrid's and G₀W₀'s have that energy too, so a level just beyond another method's edge (a negative depth) can be inside a free sheet's gap. The screened hybrid's depths can be a few tenths of an eV too large, as its gap is mostly wider than G₀W₀'s and lacks spin–orbit coupling. A substrate or a dielectric would narrow the gap, and make donors and acceptors shallower. A carrier spreads over the cell if its mean weight on the outer half of the atoms is over 60% of that on all. A charge that is only such a carrier isn't counted, and a method that doesn't hold a charge has no value for its levels. A defect that is positive at mid-gap acts as a donor, and one that is negative as an acceptor, while a neutral one may still be a deep trap. There two charges are given where a level lies within 0.1 eV, and a neutral defect's spread carrier counts as given up. The screening length is 2π times the in-plane polarisability. One-electron levels are Kohn–Sham eigenvalues above that method's valence band, aligned by the far atoms with no charge correction. They're among the ten bands on either side of the last filled one, less those that spread over the cell. Without spin or spin–orbit coupling each holds two electrons. HSE06's solid reservoirs have r²SCAN+rVV10's cells, which are scaled to its own minimum unless they hold layers, chains or molecules. In a limit that is rich in one of the host's elements, the monolayer sets the other's, and no further compound is considered. A method in which the monolayer is unstable against its elements has no such limits. Heights count from the bent sheet, and nearest atoms are in Å from the defect's middle, with z along the normal. Moments are Hirshfeld's. A small v is a vacancy.", "notes": ["HSE06 suits metals poorly, so its formation energies that rest on metallic Os are less sure, though the levels don't rest on that. In HSE06, r²SCAN+rVV10 and rev-vdW-DF2 that metal has a cohesion of about 7.5, 8.6 and 8.7 eV an atom.", "At the charge +2, HSE06 didn't hold a further hole at the defect.", "In HSE06 the level to the charge -2 lies well inside the conduction band, and isn't listed."], "host_values": {"lattice_constants_Å": {"HSE06": [3.159], "r²SCAN+rVV10": [3.17], "rev-vdW-DF2": [3.173]}, "bonds_in_HSE06_Å": {"W–S": [2.4]}, "band_gap_eV": {"HSE06": 2.36, "screened hybrid": 2.93, "r²SCAN+rVV10": 1.97, "rev-vdW-DF2": 1.86, "r²SCAN+rVV10 with spin–orbit coupling": 1.71, "G₀W₀ from r²SCAN, on HSE06's structure": 2.7}, "valence_band_from_the_vacuum_eV": {"HSE06": -6.11, "screened hybrid": -6.43, "r²SCAN+rVV10": -5.95, "rev-vdW-DF2": -5.93, "r²SCAN+rVV10 with spin–orbit coupling": -5.72}, "static_screening_length_in_r²SCAN+rVV10_Å": 37.7, "formation_energy_eV_per_formula_unit": {"HSE06": -2.74, "r²SCAN+rVV10": -2.55, "rev-vdW-DF2": -2.49}}, "formation_energy_when_neutral_eV": {"from hcp Os and α-S": {"HSE06": 6.14, "r²SCAN+rVV10": 6.44, "rev-vdW-DF2": 6.38, "r²SCAN+rVV10 in VASP": 6.37}, "on the two limits": "They are lower bounds, since a guest's own compounds with the host's elements may form first, which can raise them by several eV.", "W-rich, with Os from hcp Os": {"HSE06": 4.77, "r²SCAN+rVV10": 5.16, "rev-vdW-DF2": 5.13}, "S-rich, with Os from hcp Os": {"HSE06": 6.14, "r²SCAN+rVV10": 6.44, "rev-vdW-DF2": 6.38}}, "charge_with_the_Fermi_level_at_mid_gap": {"HSE06": "0", "screened hybrid": "0", "r²SCAN+rVV10": "0", "rev-vdW-DF2": "0"}, "charges_stable_within_the_gap": {"HSE06": [1, 0, -1], "screened hybrid": [1, 0, -1]}, "charge_transition_levels": [{"transition": "(+1/0)", "from_the_vacuum_eV": {"HSE06": -5.54, "screened hybrid": -5.55, "r²SCAN+rVV10": -5.54, "rev-vdW-DF2": -5.65, "r²SCAN+rVV10 with spin–orbit coupling": -5.57, "r²SCAN+rVV10 in VASP": -5.56}, "above_the_valence_band_eV": {"HSE06": 0.57, "screened hybrid": 0.88, "r²SCAN+rVV10": 0.41, "rev-vdW-DF2": 0.28, "r²SCAN+rVV10 with spin–orbit coupling": 0.15}, "below_the_conduction_band_eV": {"HSE06": 1.79, "screened hybrid": 2.05, "r²SCAN+rVV10": 1.56, "rev-vdW-DF2": 1.58, "r²SCAN+rVV10 with spin–orbit coupling": 1.56}}, {"transition": "(0/-1)", "from_the_vacuum_eV": {"HSE06": -3.99, "screened hybrid": -4.04, "r²SCAN+rVV10": -4.13, "rev-vdW-DF2": -4.39, "r²SCAN+rVV10 with spin–orbit coupling": -4.15, "r²SCAN+rVV10 in VASP": -4.12}, "above_the_valence_band_eV": {"HSE06": 2.13, "screened hybrid": 2.39, "r²SCAN+rVV10": 1.82, "rev-vdW-DF2": 1.54, "r²SCAN+rVV10 with spin–orbit coupling": 1.57}, "below_the_conduction_band_eV": {"HSE06": 0.23, "screened hybrid": 0.53, "r²SCAN+rVV10": 0.15, "rev-vdW-DF2": 0.32, "r²SCAN+rVV10 with spin–orbit coupling": 0.14}}], "agreement_of_the_methods": "HSE06, r²SCAN+rVV10 and rev-vdW-DF2 agree on the sign of the formation energy from the elements, and span 0.30 eV, or 5% of the largest. HSE06, screened hybrid, r²SCAN+rVV10 and rev-vdW-DF2 agree on its charge at mid-gap. From the vacuum, the 4 functionals' (+1/0) levels span 0.11 eV, or 5% of HSE06's gap. From the vacuum, the 4 functionals' (0/-1) levels span 0.40 eV, or 17% of HSE06's gap.", "states": [{"charge": 1, "method": "HSE06", "net_spin_μB": 3, "structure": "One Os lies 0.27 Å outwards from a site of S, with 3 W at 2.60 Å.", "largest_moments_μB": ["Os 2.46", "W 0.06", "W 0.06", "W 0.06"], "Bader_charges_e": ["Os +0.03"], "one_electron_levels_in_the_gap_eV": {"HSE06": ["1.93 (×2): up, empty, 54% on W, 29% on S, 18% on Os", "2.34: up, empty, 41% on Os, 33% on W, 26% on S", "1.36 (×2): down, empty, 61% on Os, 21% on W, 18% on S", "1.56: down, empty, 60% on Os, 20% on S, 20% on W", "2.16 (×2): down, empty, 60% on W, 24% on S, 16% on Os"], "r²SCAN+rVV10 with spin–orbit coupling": ["0.41: empty", "0.81 (×2): empty", "1.34: empty", "1.40: empty", "1.49: empty", "1.55: empty", "1.71: empty"]}, "charge_correction_eV": 0.84, "nearest_atoms": ["Os 0.00 0.00 1.78", "W 0.00 -1.81 -0.09", "W -1.57 0.91 -0.09", "W 1.57 0.91 -0.09", "S -1.55 2.70 1.52", "S 1.57 -2.69 1.52", "S 3.11 -0.01 1.52", "S 1.54 2.70 1.52", "S -3.11 -0.01 1.52", "S -1.57 -2.69 1.52", "S 0.00 0.00 -1.66"]}, {"charge": 0, "method": "HSE06", "net_spin_μB": 2, "structure": "One Os lies 0.29 Å outwards from a site of S, with 3 W at 2.60 (×2) and 2.62 Å.", "largest_moments_μB": ["Os 1.82", "W 0.05"], "Bader_charges_e": ["Os -0.13"], "one_electron_levels_in_the_gap_eV": {"HSE06": ["2.30: up, empty, 66% on W, 24% on S, 10% on Os", "0.55: down, filled, 59% on Os, 23% on W, 17% on S", "2.24 (×2): down, empty, 44% on Os, 34% on W, 22% on S"], "r²SCAN+rVV10 with spin–orbit coupling": ["0.16: filled", "0.55: filled", "1.29: empty", "1.37: empty", "1.66: empty"]}, "nearest_atoms": ["Os 0.00 0.00 1.80", "W 0.00 -1.79 -0.08", "W -1.58 0.92 -0.08", "W 1.56 0.92 -0.08", "S 3.09 0.00 1.52", "S -3.10 0.00 1.52", "S -1.57 -2.68 1.51", "S 1.54 2.71 1.51", "S 1.56 -2.68 1.51", "S -1.56 2.71 1.51", "S -0.01 0.01 -1.64"]}, {"charge": -1, "method": "HSE06", "net_spin_μB": 1, "structure": "One Os lies 0.20 Å outwards from a site of S, with 3 W at 2.51 and 2.57 (×2) Å.", "largest_moments_μB": ["Os 0.96", "W 0.06"], "Bader_charges_e": ["Os -0.33"], "one_electron_levels_in_the_gap_eV": {"HSE06": ["0.44: up, filled, 40% on Os, 38% on W, 22% on S", "0.83 (×2): up, filled, 54% on Os, 26% on W, 20% on S", "1.16: down, filled, 55% on Os, 25% on W, 20% on S", "1.19: down, filled, 59% on Os, 21% on W, 20% on S"], "r²SCAN+rVV10 with spin–orbit coupling": ["0.39: filled", "0.71: filled", "0.80: filled", "0.93: filled", "1.06: filled", "1.57: empty"]}, "charge_correction_eV": 0.75, "nearest_atoms": ["Os 0.00 0.00 1.74", "W 0.00 -1.78 -0.04", "W -1.61 0.92 -0.04", "W 1.61 0.92 -0.04", "S 1.57 -2.67 1.53", "S -1.58 -2.67 1.53", "S -1.58 2.71 1.54", "S 1.58 2.71 1.54", "S 0.00 0.03 -1.59", "S 3.15 0.02 1.53", "S -3.15 0.02 1.53"], "next_states_found": [{"higher_by_eV": {"HSE06": 0.3}, "net_spin_μB": 1, "structure": "One Os lies 0.18 Å inwards and 0.77 Å sideways from a site of S, with 4 W at 2.35 (×2), 2.80 and 3.15 Å and 2 S at 2.52 Å."}, {"higher_by_eV": {"HSE06": 0.42}, "net_spin_μB": 3, "structure": "One Os lies 0.29 Å outwards from a site of S, with 3 W at 2.59 (×2) and 2.67 Å."}]}], "lowest_neutral_shapes_of_the_search": [{"method": "r²SCAN+rVV10, roughly, in the small cell", "above_the_lowest_eV": 0.0, "net_spin_μB": 2, "structure": "One Os lies 0.26 Å outwards from a site of S, with 3 W at 2.58 (×2) and 2.61 Å."}, {"method": "r²SCAN+rVV10, roughly, in the small cell", "above_the_lowest_eV": 0.46, "net_spin_μB": 0, "structure": "One Os lies 0.19 Å inwards and 0.81 Å sideways from a site of S, with 4 W at 2.33 (×2), 2.85 and 3.10 Å and 2 S at 2.53 Å."}], "run_times": ["r²SCAN+rVV10 single point in our DFT code (48 atoms): 13 s on 4 vCPUs (AMD EPYC).", "r²SCAN+rVV10 rough relaxations of the search, up to eight in turn, in our DFT code, 20 runs (48 atoms): 53 to 1,401 s each on 4 vCPUs (AMD EPYC, AMD EPYC 9755).", "relaxations with a learned potential, and not DFT (48 atoms): 2 s on one shared H100.", "r²SCAN+rVV10 single point in our DFT code, 6 runs (108 atoms): 25 to 343 s each on 16 vCPUs (AMD EPYC, AMD EPYC 9755, Intel Xeon Platinum 8488C).", "r²SCAN+rVV10 relaxation in our DFT code, 10 runs (108 atoms): 108 to 332 s each on 16 vCPUs (AMD EPYC 9755, Intel Xeon 6975P-C).", "HSE06 single point in our DFT code (108 atoms): 15 s on one H200.", "HSE06 relaxation in our DFT code, 7 runs (108 atoms): 14 to 46 s each on one H100.", "HSE06 search for a lower electronic state in our DFT code, 4 runs (108 atoms): 27 to 63 s each on one H100.", "r²SCAN+rVV10 search for a lower electronic state in our DFT code, 4 runs (108 atoms): 364 to 642 s each on 16 vCPUs (AMD EPYC 9755, Intel Xeon 6975P-C).", "screened hybrid single point in our DFT code (108 atoms): 26 s on one H100.", "screened hybrid single point with a search for a lower electronic state in our DFT code, 4 runs (108 atoms): 50 to 213 s each on one H100.", "rev-vdW-DF2 single point in our DFT code (108 atoms): 19 s on 16 vCPUs (AMD EPYC).", "rev-vdW-DF2 relaxation with a search for a lower electronic state in our DFT code, 4 runs (108 atoms): 105 to 628 s each on 16 vCPUs (AMD EPYC 9755, Intel Xeon Platinum 8488C).", "r²SCAN+rVV10 spin–orbit single point in our DFT code (108 atoms): 12 s on one H200.", "r²SCAN+rVV10 spin–orbit single point with a search for a lower electronic state in our DFT code, 4 runs (108 atoms): 20 to 48 s each on one H100."]}